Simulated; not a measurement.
{"title": "A matched pair for the selective deposition of Ru: Ru(EtCp)₂, with pyridine as the inhibitor, on Ru(0001) and on SiOCH", "precursor": "Ru(EtCp)₂ [bis(ethylcyclopentadienyl)ruthenium]", "inhibitor": "pyridine", "co-reactant": "H₂ [hydrogen]", "series": ["Selective deposition: Ru(EtCp)₂ [bis(ethylcyclopentadienyl)ruthenium], after pyridine, on two surfaces. The first is each member in turn, and the second is methylated amorphous SiO₂ (a model of SiOCH), with 2.8 Si–CH₃ and 1.4 OH per nm²", "Selective deposition: each precursor, after pyridine, on two surfaces. The first is bare Ru(0001), and the second is methylated amorphous SiO₂ (a model of SiOCH), with 2.8 Si–CH₃ and 1.4 OH per nm²", "Selective deposition: Ru(EtCp)₂ [bis(ethylcyclopentadienyl)ruthenium], after each inhibitor, on two surfaces. The first is bare Ru(0001), and the second is methylated amorphous SiO₂ (a model of SiOCH), with 2.8 Si–CH₃ and 1.4 OH per nm²", "Selective deposition: Ru(EtCp)₂ [bis(ethylcyclopentadienyl)ruthenium], after pyridine, on two surfaces. The first is bare Ru(0001), and the second is each member in turn"], "method": "Plane-wave PAW DFT, on periodic slabs. Learned potentials quenched any glass and proposed the poses and paths, and r²SCAN+rVV10 refined the lowest, so it gives the structures, bond lengths and charges. The other functionals' energies are single points on those structures, with hybrids only where the slab has a gap. A lower pose or path may exist, and only a few sorts of first reaction were searched. On a layer those were up to three sorts at what is left of the surface, and one attack on the inhibitor.", "known_errors": "Such calculations failed our test of whether they predict a measured selectivity. A kinetic rule, which we fixed beforehand, turned their energies into a call of growth on one surface, on the other, or with no selectivity. It was right for 22 of 50 published cases (44%), where always saying “no selectivity” is right for 25. Of the 25 selective cases it got 6 and had 3 backwards, and it called 9 of the other 25 selective. Where all the functionals agreed it was right for 19 of 38. On 24 further cases it got 11, as does that same guess. This tests the slabs, the energies and that rule together, and says nothing of any one energy's accuracy. The simpler comparisons of rates that are given here weren't tested themselves, and neither they nor the methods' agreement should be read as a forecast of whether or where a film grows. Each surface is one small, ideal patch, which is taken to stay as it is. A rate is that of the most reactive site that was found, however scarce, so a face with few such sites can seem as reactive as one with many. Steps, grain boundaries, dirt, later reactions, the precursor's decomposition in the gas and the growth of nuclei are left out, so a ratio of first steps' rates isn't a film's selectivity. This method's transition states missed our check against measurements: r²SCAN+rVV10 put 18 of 19, mostly of small molecules on silicon and metals, lower against the gas than experiments do, and was off by 0.38 eV on average (76% of their mean size, or 3.7 decades in a rate at 250 °C), and rev-vdW-DF2 by 0.30 eV (59%). A second check judged r²SCAN+rVV10's mean errors by pass marks that we fixed beforehand. Its measurements are mostly of small molecules, and its desorptions mostly of weakly bound ones, near 200 K. The 55 free-energy barriers to desorption from metals were 22% off, mostly too high, which passes, but is no better than guessing one value for all (rev-vdW-DF2 was 30% off, mostly too low, and misses). Without Au and Ag r²SCAN+rVV10's error is 32%, which would miss. The 31 on bare oxides and graphite were 18% off, which passes (rev-vdW-DF2 was 29% off, and misses). The 20 prefactors of desorption were 1.5 decades off, mostly too high, which only just passes, but is no better than guessing one value for all. The 16 free-energy barriers to a first reaction on metals were 26% off, mostly too low, which misses (rev-vdW-DF2 was 26% off, mostly too low, and misses). The 14 free-energy barriers to a layer's decomposition on metals were 51% off, mostly too high, which misses, and is no better than guessing one value for all (rev-vdW-DF2 was 50% off, and misses). The worst was four times too high, in a perfect layer that left its fragments no free site, and 3 more layers gave no value. The 10 chances that a precursor reacts at a collision were 4.2 decades off, too high in 8, which misses, and is no better than guessing one value for all (rev-vdW-DF2 was 4.0 decades off, too high in 8, and misses). About half of those references are our estimates from the dose that saturates a face, whereas the calculation is for its best site. The 12 chances that H₂ or CH₄ reacts at a collision with a metal were 1.6 decades off, too high in 12, which passes (rev-vdW-DF2 was 1.0 decades off, too high in 10, and passes). The 43 full layers' densities were 27% off, which misses. On metals the outcome was right for 42 of 43 molecules that react on heating, and 18 of 27 that leave whole, which misses. Another 5 of its slowest cases hadn't ended. No rate was checked for a precursor of Mo, Ru or Hf, on a native oxide, or for any precursor on a layer. The SiOCH slab may not be in its lowest form. ", "definitions": "Energies are electronic ones, in eV, with no zero-point term. A binding energy, a top and a reaction energy count from the surface and the molecule apart, and are negative where they lie lower. A reaction's top is its highest saddle, or what stands in for one, and its products may lie higher still. Its barrier is that top above the whole molecule's bound state, as it's given. No barrier was searched between that state and the gas or a path's start, so the desorption barrier is taken as the binding's size. A reaction's values are those of the site where its path was followed, and its product may lie lower at another. A table of the fastest reaction's rates takes each method's own fastest at each temperature. But on a layer each reaction's way in from the gas was followed too, and gives the top where it's the harder step. A layer's loss counts from the intact layer, with any co-reactant apart. It's that of one of the better-held molecules, so a weaker one may go sooner, and the last ones later. A method that has no value for it is given r²SCAN+rVV10's in the fates. Those and the uptakes are a freshly dosed layer's, before any co-reactant. A star marks what is bound to the surface, and ·H a molecule or ligand that has taken up a hydrogen.", "rates": {"about": "Rates are by transition-state theory, from each named method's energies on r²SCAN+rVV10's structures, with a value for each temperature. The spread is the range of the methods' logarithms. rev-vdW-DF2 and optB88-vdW are close kin, so their agreement shows little. Gases are ideal, with their translation, rigid rotation, symmetry number and spin. Calculated vibrations are r²SCAN+rVV10's harmonic ones, of the whole molecule and of the surface's light atoms that it engages. A small imaginary one counts as real, and any under 50 cm⁻¹ is raised to that. Estimated vibrations come from a rule of ours, which turns a gas's rigid motions into soft vibrations and is fitted to calculated ones, so their prefactors are only typical ones. On 919 calculated states, most of them outside that fit, it misses the free energy's thermal part by 12% on average (about 13-fold in a rate at 280 °C), and by far more with bulky ligands, so it's shifted to match a like calculated state where there is one. For a bulky precursor that is bonded or reacting on an insulator's layer, that shift instead comes from fits of ours to how tightly its structure is held, made on about 4,000 calculated states. With each face left out in turn, they miss those states' thermal part by 5% on average (about threefold in a rate at 250 °C). They're less sure in the most crowded states, and at a top that is no saddle. On a conductor's layer the same fits are used, and are less sure, since they were made on insulators. They're corrected there by half of their mean miss on the clean face, for that precursor or else for others. Every site is taken to cover 0.2 nm², to match the calculated one, to ignore its neighbours and to trap each molecule that strikes it while it's empty. Desorption follows from that by detailed balance. “At once” marks a constant over kT/h, about 10¹³ s⁻¹, where this theory fails and no spread is given. A reaction's rate is how fast an unreacted site is converted for good, if that were its only reaction. A product can fall back until its by-product leaves, or until a further step uses it up, which is assumed to take a second. Only the time that a site spends unreacted is counted, so a rate can exceed that step's. A layer's group that leaves as a molecule counts as lost only once it's in the gas. An H atom that splits off an arriving molecule on a metal is assumed not to return. The rate includes the wait for a molecule, so it can't exceed the collisions, and methods that all reach that limit may still differ on the barrier. Tunnelling, other conformers and a weakly bound molecule's free gliding are left out, so the spread isn't the whole error. These are single steps on an ideal face, and not rates of growth.", "celsius": [150, 250, 350], "pressures_Pa": {"precursor": 10, "inhibitor": 100, "co-reactant": 100}}, "surfaces": {"Ru(0001)": {"is": "bare Ru(0001)", "work_function_eV": {"r²SCAN+rVV10": 5.15}}, "SiOCH": {"is": "methylated amorphous SiO₂ (a model of SiOCH), with 2.8 Si–CH₃ and 1.4 OH per nm²", "note": "This is one patch of 1.5 nm² of one glass, whose sites differ from each other and from other patches'. It has strained small rings, and hollows about 5 Å deep. Its methyls are all on top, where a real low-k film also has them inside, and often pores.", "slab's_band_edges_from_the_vacuum_eV": {"r²SCAN+rVV10": {"highest_filled": -7.73, "lowest_empty": -1.43}, "HSE06-D3(BJ)": {"highest_filled": -8.57, "lowest_empty": -1.24}}}}, "precursor_on_the_clean_surfaces": {"Ru(0001)": {"cell": "1.01 nm², 64 atoms before the gas, 3×3 k-points and 510 eV", "doubts": ["Some of these results are doubtful; see the notes after them."], "whole_molecule": {"held_by": "3 bonds between its Ru and the face's Ru and 5 bonds between its C and the face's Ru", "shortest_distances_Å": {"its Ru to the face's Ru": 2.56, "its C to the face's Ru": 2.14}, "its_most_stretched_bond": "Ru–C, by 114%", "bader_charge_of_the_bound_molecule_e": -0.38, "binding_energy_eV": {"r²SCAN+rVV10": -3.15, "rev-vdW-DF2": -2.7, "optB88-vdW": -2.62, "spread": "0.53 eV (17%)"}, "vibrations": "calculated", "desorption": {"log10_prefactor_per_second_at_250_C": 18.1, "log10_rate_constant_per_second": {"r²SCAN+rVV10": [-20.3, -13.0, -8.0], "rev-vdW-DF2": [-15.0, -8.6, -4.3], "optB88-vdW": [-14.0, -7.9, -3.7], "spread": [6.3, 5.1, 4.3]}}}, "fastest_reaction_by_r²SCAN+rVV10_at_250_C": {"equation": "Ru(EtCp)₂ → C₁₄H₁₇Ru* + H*, by C–H scission", "doubts": ["Its top is the highest structure on the lowest way through all that DFT's search calculated, and may be no true saddle.", "Some of these results are doubtful; see the notes after them."], "sort": "scission of one of its C–H bonds", "lengths_at_its_top_Å": {"C–H, parting": 1.44}, "bader_charge_of_the_gas's_atoms_at_its_end_e": -0.59, "reaction_energy_eV": {"r²SCAN+rVV10": -3.94, "rev-vdW-DF2": -3.44, "optB88-vdW": -3.31, "spread": "0.63 eV (16%)"}, "vibrations": "calculated", "log10_prefactor_per_second_at_250_C": 13.0, "notes_on_the_results": {"doubts": ["An approximate top stands in for its transition state, so its rate is rough.", "On its path the molecule comes near its periodic image, so the values include that contact."]}}, "other_reactions": [{"equation": "Ru(EtCp)₂ → Ru(EtCp)* + EtCp*", "no_result": "DFT followed it, but its top, its product or its rate was unsound, so its values are left out. As calculated it wasn't clearly faster than those that are given, though it might be."}], "notes_on_the_results": {"doubts": ["The bound molecule comes within 2.3 Å of its periodic image, so its energy includes that contact.", "The bound molecule has a bond far longer than in the gas (Ru–C, by 114%), so it's only loosely called whole. Its binding, and the barriers that count from it, are those of a molecule that has already opened or partly come apart."]}}, "SiOCH": {"cell": "1.45 nm², 109 atoms before the gas, 1×1 k-points and 540 eV", "whole_molecule": {"held_by": "no bond or hydrogen bond, going by distances", "shortest_distances_Å": {"its C to the face's H": 2.1}, "bader_charge_of_the_bound_molecule_e": 0.03, "binding_energy_eV": {"r²SCAN+rVV10": -0.84, "rev-vdW-DF2": -0.77, "optB88-vdW": -1.1, "HSE06-D3(BJ)": -0.97, "ωB97M-V": -0.9, "spread": "0.33 eV (39%)"}, "vibrations": "calculated", "desorption": {"log10_prefactor_per_second_at_250_C": 17.3, "log10_rate_constant_per_second": {"r²SCAN+rVV10": [8.6, 10.3, 11.4], "rev-vdW-DF2": [9.3, 10.9, 11.9], "optB88-vdW": [5.5, 7.8, 9.3], "HSE06-D3(BJ)": [7.0, 9.0, 10.3], "ωB97M-V": [7.8, 9.6, 10.8], "spread": [3.8, 3.1, 2.6]}}}, "fastest_reaction_by_r²SCAN+rVV10_at_250_C": {"equation": "O–H* + Ru(EtCp)₂ → O–Ru(EtCp)* + EtCpH", "doubts": ["Some of these results are doubtful; see the notes after them."], "sort": "exchange of its EtCp with the face's O–H", "lengths_at_its_top_Å": {"O–H, parting": 1.24, "H–C, forming": 1.35, "Ru–O, forming": 2.17}, "reaction_energy_with_the_by_product_in_the_gas_eV": {"r²SCAN+rVV10": 1.98, "rev-vdW-DF2": 1.89, "optB88-vdW": 1.57, "HSE06-D3(BJ)": 1.96, "ωB97M-V": 2.02, "spread": "0.45 eV (23%)"}, "desorption_barrier_of_the_by_product_eV": {"r²SCAN+rVV10": 1.73, "rev-vdW-DF2": 1.62, "optB88-vdW": 1.71, "HSE06-D3(BJ)": 1.57, "ωB97M-V": 1.57, "spread": "0.16 eV (9%)"}, "vibrations": "calculated", "log10_prefactor_per_second_at_250_C": 12.2, "notes_on_the_results": {"doubts": ["A stretch of its way has no located saddle, and a higher one may lie there."]}}}}, "inhibitor_on_the_clean_surfaces": {"Ru(0001)": {"cell": "1.01 nm², 64 atoms before the gas, 3×3 k-points and 510 eV", "whole_molecule": {"held_by": "1 bond between its N and the face's Ru and 4 bonds between its C and the face's Ru", "shortest_distances_Å": {"its N to the face's Ru": 2.08, "its C to the face's Ru": 2.15}, "its_most_stretched_bond": "C–N, by 4%", "bader_charge_of_the_bound_molecule_e": -0.53, "binding_energy_eV": {"r²SCAN+rVV10": -2.79, "rev-vdW-DF2": -2.39, "optB88-vdW": -2.14, "spread": "0.65 eV (23%)"}, "vibrations": "calculated", "desorption": {"log10_prefactor_per_second_at_250_C": 17.9, "log10_rate_constant_per_second": {"r²SCAN+rVV10": [-15.4, -9.0, -4.7], "rev-vdW-DF2": [-10.6, -5.1, -1.4], "optB88-vdW": [-7.6, -2.7, 0.6], "spread": [7.8, 6.3, 5.3]}}}, "fastest_reaction_by_r²SCAN+rVV10_at_250_C": {"equation": "pyridine → C₅H₄N* + H*, by C–H scission", "doubts": ["Some of these results are doubtful; see the notes after them."], "sort": "scission of one of its C–H bonds", "lengths_at_its_top_Å": {"C–H, parting": 1.62}, "bader_charge_of_the_gas's_atoms_at_its_end_e": -0.96, "reaction_energy_eV": {"r²SCAN+rVV10": -2.65, "rev-vdW-DF2": -2.24, "optB88-vdW": -1.93, "spread": "0.72 eV (27%)"}, "vibrations": "calculated", "log10_prefactor_per_second_at_250_C": 12.8, "notes_on_the_results": {"doubts": ["By r²SCAN+rVV10 at 250 °C its H could return within a second, so its rate holds only if that H is carried off."]}}}, "SiOCH": {"cell": "1.45 nm², 109 atoms before the gas, 1×1 k-points and 540 eV", "whole_molecule": {"held_by": "1 hydrogen bond between its N and the face's H", "shortest_distances_Å": {"its N to the face's H": 1.63}, "bader_charge_of_the_bound_molecule_e": 0.08, "binding_energy_eV": {"r²SCAN+rVV10": -0.84, "rev-vdW-DF2": -0.81, "optB88-vdW": -0.98, "HSE06-D3(BJ)": -0.92, "ωB97M-V": -0.82, "spread": "0.17 eV (20%)"}, "vibrations": "calculated", "desorption": {"log10_prefactor_per_second_at_250_C": 16.6, "log10_rate_constant_per_second": {"r²SCAN+rVV10": [7.7, 9.4, 10.6], "rev-vdW-DF2": [8.1, 9.7, 10.8], "optB88-vdW": [6.1, 8.1, 9.4], "HSE06-D3(BJ)": [6.7, 8.6, 9.9], "ωB97M-V": [8.0, 9.6, 10.7], "spread": [2.0, 1.6, 1.4]}}}, "reactions": "None was found, of the sorts that are searched."}}, "inhibitor_layers": {"Ru(0001)": {"form": "a layer of C₅H₄N from pyridine, held by C–Ru and N–Ru bonds (pyridine → C₅H₄N* + ½ H₂)", "molecules_in_the_cell": 8, "molecules_per_nm2": 5.1, "height_Å": 5.2, "bonds_to_the_face": {"N–Ru": {"for_each_molecule": 1.2, "mean_Å": 2.16}, "C–Ru": {"for_each_molecule": 1.4, "mean_Å": 2.13}}, "share_of_the_face_hidden_from_above": 0.98, "widest_opening_from_above_Å": 0.4, "widest_opening_with_one_missing_Å": 1.7, "energy_of_adding_the_first_eV": {"r²SCAN+rVV10": -1.98, "rev-vdW-DF2": -1.7, "optB88-vdW": -1.46, "spread": "0.52 eV (26%)"}}, "SiOCH": {"no_layer": "No layer was built, since by r²SCAN+rVV10 the whole molecule leaves within a second even at 100 °C, and no reaction that was found would leave a lasting product within an hour at 1 kPa and up to 400 °C."}}, "precursor_on_a_full_layer": {"Ru(0001)": {"cell": "1.57 nm², with 180 atoms in the slab and its layer, 2×2 k-points and a cutoff of 510 eV", "not_searched": ["The clean face's reaction Ru(EtCp)₂ → Ru(EtCp)* + EtCp* wasn't searched here."], "whole_molecule": {"held_by": "no bond or hydrogen bond, going by distances", "shortest_distances_Å": {"its C to an inhibitor's H": 2.68}, "height_of_its_Ru_above_the_undisturbed_layer's_highest_heavy_atom_Å": 3.9, "bader_charge_of_the_bound_molecule_e": 0.01, "binding_energy_eV": {"r²SCAN+rVV10": -0.63, "rev-vdW-DF2": -0.54, "optB88-vdW": -0.78, "spread": "0.24 eV (38%)"}, "vibrations": "estimated", "desorption": {"log10_rate_constant_per_second": {"r²SCAN+rVV10": [12.1, "at once", "at once"], "rev-vdW-DF2": ["at once", "at once", "at once"], "optB88-vdW": [10.3, 11.8, 12.8]}}}}}, "precursor_on_a_layer_with_one_molecule_missing": {"Ru(0001)": {"cell": "1.57 nm², with 170 atoms in the slab and its layer, 2×2 k-points and a cutoff of 510 eV", "not_searched": ["The clean face's reaction Ru(EtCp)₂ → Ru(EtCp)* + EtCp* wasn't searched here."], "whole_molecule": {"held_by": "no bond or hydrogen bond, going by distances", "shortest_distances_Å": {"its Ru to an inhibitor's H": 3.06}, "height_of_its_Ru_above_the_undisturbed_layer's_highest_heavy_atom_Å": 3.3, "bader_charge_of_the_bound_molecule_e": 0.0, "binding_energy_eV": {"r²SCAN+rVV10": -0.69, "rev-vdW-DF2": -0.58, "optB88-vdW": -0.81, "spread": "0.23 eV (33%)"}, "vibrations": "estimated", "desorption": {"log10_prefactor_per_second_at_250_C": 18.2, "log10_rate_constant_per_second": {"r²SCAN+rVV10": [11.3, 12.7, "at once"], "rev-vdW-DF2": [12.7, "at once", "at once"], "optB88-vdW": [9.9, 11.5, 12.6], "spread": [2.8, null, null]}}}, "fastest_reaction_by_r²SCAN+rVV10_at_250_C": {"equation": "Ru(EtCp)₂ → C₁₄H₁₇Ru* + H*, by C–H scission", "doubts": ["Some of these results are doubtful; see the notes after them."], "sort": "scission of one of its C–H bonds", "lengths_at_its_top_Å": {"C–H, parting": 1.61}, "reaction_energy_eV": {"r²SCAN+rVV10": 0.35, "rev-vdW-DF2": 0.67, "optB88-vdW": 0.61, "spread": "0.32 eV (91%)"}, "vibrations": "estimated", "log10_prefactor_per_second_at_250_C": 12.5, "notes_on_the_results": {"doubts": ["By r²SCAN+rVV10 at 250 °C its H could return within a second, so its rate holds only if that H is carried off.", "The search met a form of the layer that lies 0.22 eV below the one that it was given, and its energies count from that.", "The search moved inhibitors by up to 1.6 Å across the face, and the energies include that. No barrier to those moves was calculated, so the layer may block more than this shows."]}}, "notes_on_the_results": {"doubts": ["The search met a form of the layer that lies 0.22 eV below the one that it was given, and its energies count from that."]}}}, "comparison": {"about": "These are calculated steps on ideal slabs, and no forecast of whether or where a film grows, even where the methods agree. A rule that we built on such steps called 22 of 50 published cases of selective deposition rightly (44%), where always saying “no selectivity” gets 25. What follows comes from the same states as the rates above. The precursor's uptake is how often an empty site gains it for at least a second. Where the bound molecule stays that long, every collision is assumed to count, less any that a calculated saddle before that state turns back. Otherwise it's the collisions times the chance of its likeliest reaction that leaves its central atom there. It has a range where a product can fall back or carry that atom off, or where the whole molecule, if it ignored its neighbours, would fill most sites but leaves within a second, as the further step that uses that state up takes a second or no time. Where r²SCAN+rVV10 has a by-product leave within that second, its calculated exit is the further step, and gives no range. By our own criterion the inhibitor stays where a lone molecule takes the layer's form within 100 s at 100 Pa, and then can't return to the gas within a second. A form that loses an H to a metal, or an acidic one to a bare metallic nitride's N or a metal's adsorbed O (whose hop to the metal is assumed), stays instead unless it's over 0.2 eV uphill in free energy, with that H adsorbed or gone as H₂ at 0.1 Pa, and always where we lack the H's energy. The layer is then taken to be complete, unless heat removes one of its molecules, or takes one over the top of a scission on a metal (other than a β hydrogen's), within a second, which may only thin it, and the precursor then has no rate. Nor has it where a form that wouldn't last crosses such a top, or loses one of two fragments other than H, sooner than it returns to the gas. Otherwise, where no form stays the surface is taken to be clean, though a few molecules may still break there, and where only another form does, whose layer wasn't calculated, the precursor has no rate. A layer is full by our own cut-off on what a further molecule gains, and a missing molecule's site is as it was before the inhibitor came. Further bonds, cross-links and reactions of a molecule's leftover ligands are left out, and only a few sorts of loss were searched. A form that has given off a by-product is assumed not to return, though on a hydroxylated oxide it might, by taking a neighbouring OH's proton.", "the_inhibitor's_fate": {"Ru(0001)": {"note": "These leave out its decomposition, which has no calculated rate.", "r²SCAN+rVV10": ["stays unless it decomposes", "stays unless it decomposes", "stays unless it decomposes"], "rev-vdW-DF2": ["stays unless it decomposes", "stays unless it decomposes", "stays unless it decomposes"], "optB88-vdW": ["stays unless it decomposes", "stays unless it decomposes", "stays unless it decomposes"]}, "SiOCH": {"r²SCAN+rVV10": ["doesn't stay", "doesn't stay", "doesn't stay"], "rev-vdW-DF2": ["doesn't stay", "doesn't stay", "doesn't stay"], "optB88-vdW": ["doesn't stay", "doesn't stay", "doesn't stay"], "HSE06-D3(BJ)": ["doesn't stay", "doesn't stay", "doesn't stay"], "ωB97M-V": ["doesn't stay", "doesn't stay", "doesn't stay"]}}, "log10_of_the_precursor's_uptake_on_Ru(0001)_over_that_on_SiOCH": {"without the inhibitor": {"r²SCAN+rVV10": ["18.8 to 22.8", 18.6, 15.6], "rev-vdW-DF2": ["19.1 to 22.0", 17.8, 15.0], "optB88-vdW": ["14.4 to 18.1", 14.7, 12.4], "spread": [4.7, 3.9, 3.2]}}, "at_250_C": {"the inhibitor": "By r²SCAN+rVV10, on Ru(0001) the inhibitor stays unless it decomposes, and on SiOCH it doesn't stay. On Ru(0001) no rate is given for the layer's loss by heat or H₂. The film's own surface is like Ru(0001), so in this model further doses of the inhibitor would fare on the film as they do there.", "without the inhibitor": "By r²SCAN+rVV10, on Ru(0001) the precursor binds by 3.2 eV and stays, and is assumed to be taken up at every collision, which is an upper limit, as any barrier on its way in is left out. On Ru(0001) its bound state already has a bond far longer than in the gas, and so is partly reacted. On SiOCH the precursor is taken up by reacting (O–H* + Ru(EtCp)₂ → O–Ru(EtCp)* + EtCpH), at under 10^-10 s⁻¹. On SiOCH part of that reaction's way has no calculated top, so the rate may be too high. Its calculated uptake is at least tenfold faster on Ru(0001) by all 3 methods."}}, "run_times": {"about": "Measured hours of all the calculations that this pair draws on, most of which other records share. A card is a GPU.", "programs": ["dft", "dft", "PET-MAD-S 1.6.0", "simple-dftd3 1.7"], "r²SCAN+rVV10": {"core_hours": 1610.62, "card_hours": 0.3}, "rev-vdW-DF2": {"core_hours": 163.71}, "optB88-vdW": {"core_hours": 158.84}, "HSE06-D3(BJ)": {"core_hours": 0.14, "card_hours": 0.04}, "ωB97M-V": {"core_hours": 0.31, "card_hours": 0.1}, "searches, and other runs": {"core_hours": 418.69, "card_hours": 0.15}}}